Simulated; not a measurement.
{"material": "Sn(100) on PbF₂(110) (fluorite structure)", "family": "metal films on oxides and halides", "design": {"metal": "Sn(100)", "substrate": "PbF2(110)"}, "interface": "Sn(100) on PbF₂(110) (fluorite structure)", "metal_structure": "β-tin", "model": "A clean film on a clean face, at 0 K. It is strained to a common cell with at least six of its atoms to a layer, and never to a smaller one or a multiple of that, even where the two lattices match, so it usually meets the face at many different sites. The work of adhesion is the work to part them, or twice the metal's surface energy if that is less. The contact angle follows from it by the Young–Dupré equation.", "method": "r²SCAN+rVV10 with PAW at 450 eV, in the DFT code. The learned potential PET-MAD searched for the face's reconstruction and the film's placing, and DFT relaxed the lowest that it found, with the ceramic's lower half held and the film's outer layers rigid. There is no dipole correction. Each material's crystal and surface energy, and an insulator's band edges, were calculated once beforehand, and aren't among this design's timed runs.", "check_against_measurements": {"summary": "The work of adhesion was compared with published wetting, mostly read at second hand (Harding 1970, Ogino 1973, Li 1992, Gladkikh 2015, and others). Nearly all is of liquid drops, whose works were divided by 0.78, the median ratio of the liquids' measured tensions to the calculated surface energies. On 46 pairs, changes were 0.73 J/m² off, against 0.84 for predicting none, but changes of substrate alone were no better than predicting none, and Fe, Co and Ni on silica came out about 1 J/m² too low. So the least change is supported only for a change of metal. A single contact angle, fitted to all pairs, does better, at 0.60. Pairs that reacted in the laboratory were left out, though some are allowed here, such as Ti on MgO. The angle was not scored, and the height and the barrier are unchecked. Three pairs that were found later, on Y₂O₃ and BaTiO₃, were missed by 0.4 to 0.6 J/m², and leave those figures nearly as they are. Only 16 of the listed crystals were compared, so the rest are unchecked, as are films of Sb, Bi and compounds.", "properties": {"work of adhesion": {"bar": "missed, with an error in a change of 0.73 J/m² where at most 0.45 was allowed, and 73% of signs right where 80% were needed", "least_change_taken_as_resolved": "0.8 J/m²"}}, "failed": {"a work of adhesion's change between two substrates": "an error in a change of 0.68 J/m², against a bar of 0.45 and 0.60 for predicting no change"}}, "warnings": ["There is no spin–orbit coupling, which weakens the bonds of metallic bismuth, and lowers the conduction edge of a compound of lead or bismuth."], "work_of_adhesion_J_per_m2": 0.33, "work_to_part_J_per_m2": 0.33, "work_to_part_before_sides_relax_J_per_m2": 0.45, "work_to_part_by_PET_MAD_J_per_m2": 0.13, "given_back_as_sides_relax_J_per_m2": {"film": 0.04, "ceramic": 0.08}, "contact_angle_degrees": 116, "metal_surface_energy_J_per_m2": 0.59, "ceramic_surface_energy_mean_of_both_faces_J_per_m2": 0.43, "first_layer_above_highest_ceramic_atom_angstrom": 2.86, "first_layer_to_nearest_ceramic_atom": {"Sn–F": {"least_angstrom": 2.27, "mean_angstrom": 3.47, "film_atoms": 8, "film_atoms_near_the_least": 1, "near_means_within_angstrom": 0.35}, "Sn–Pb": {"least_angstrom": 3.54, "mean_angstrom": 3.75, "film_atoms": 8, "film_atoms_near_the_least": 6, "near_means_within_angstrom": 0.35}}, "in_the_top_angstrom_of_a_cell_of_the_bare_face": "1 Pb and 2 F", "area_angstrom2": 73.6, "film_principal_strains": [0.004, -0.0098], "angle_as_laid_between_film_shortest_in_plane_bond_and_face_shortest_repeat_degrees": 75.1, "k_mesh": [4, 2, 1], "electron_barrier_with_HSE06_edges_eV": 2.22, "ceramic_HSE06_gap_on_its_mesh_eV": 5.75, "barrier_range_over_the_middle_atoms_eV": 0.39, "barrier_definition": "The bulk's HSE06 conduction edge, lined up on the electrostatic potential at the slab's middle atoms, less the slab's r²SCAN+rVV10 Fermi level. The range is the span of those atoms' line-ups. That span is between single sites of a thin, relaxed slab, and isn't the mean's error. In 173 test designs the innermost atoms alone moved the mean by at most about 0.25 eV.", "bulk_HSE06_and_r2SCAN_edges_seconds_on_16_CPUs": 18, "crystals": ["PbF₂ is indexed in Fm-3m, with a = 5.891 Å, as DFT relaxed it. It started from the Crystallography Open Database's entry 9014557, which PET-MAD relaxed first."], "structure_relaxed_by_PET_MAD": {"cell_angstrom": [[0.0, 5.891, 0.0], [-12.496, 0.0, 0.0], [0.0, 0.0, 29.213]], "elements": ["F", "F", "F", "Pb", "Pb", "Pb", "F", "F", "F", "F", "F", "F", "Pb", "Pb", "Pb", "F", "F", "F", "F", "F", "F", "Pb", "Pb", "Pb", "F", "F", "F", "F", "F", "F", "Pb", "Pb", "Pb", "F", "F", "F", "Sn", "Sn", "Sn", "Sn", "Sn", "Sn", "Sn", "Sn", "Sn", "Sn", "Sn", "Sn", "Sn", "Sn", "Sn", "Sn", "Sn", "Sn", "Sn", "Sn", "Sn", "Sn", "Sn", "Sn", "Sn", "Sn", "Sn", "Sn", "Sn", "Sn", "Sn", "Sn"], "positions_angstrom": [[-6.249, 1.367, 5.55], [-2.083, 1.367, 5.55], [-10.414, 1.367, 5.55], [-8.324, 5.89, 5.5], [-4.159, 5.89, 5.5], [-12.49, 5.89, 5.5], [-6.249, 4.522, 5.549], [-2.083, 4.522, 5.549], [-10.414, 4.522, 5.549], [-8.331, 4.418, 7.384], [-4.165, 4.418, 7.384], [0.0, 4.418, 7.384], [-6.248, 2.945, 7.384], [-2.083, 2.945, 7.384], [-10.413, 2.945, 7.384], [-8.331, 1.473, 7.384], [-4.165, 1.473, 7.384], [0.0, 1.473, 7.384], [-6.337, 1.499, 9.781], [-2.086, 1.526, 9.688], [-10.339, 1.505, 9.77], [-8.338, -0.078, 9.727], [-4.162, 0.019, 9.69], [-0.018, 0.018, 9.687], [-6.243, 4.401, 9.682], [-2.089, 4.432, 9.71], [-10.426, 4.405, 9.678], [-8.335, 4.126, 11.434], [-4.198, 4.347, 11.518], [0.014, 4.355, 11.528], [-6.144, 2.971, 11.602], [-2.088, 2.95, 11.595], [-10.528, 2.973, 11.596], [-8.362, 1.159, 12.125], [-4.142, 1.543, 11.552], [-0.028, 1.543, 11.548], [-5.418, 6.987, 15.112], [-8.456, 6.936, 14.306], [-11.453, 6.983, 14.969], [-14.635, 7.0, 15.153], [-5.313, 4.049, 15.058], [-8.436, 4.008, 15.021], [-11.616, 4.046, 15.101], [-14.726, 4.064, 15.067], [-3.477, 4.047, 17.834], [-6.595, 4.045, 17.827], [-9.709, 4.046, 17.792], [-12.85, 4.047, 17.854], [-3.952, 6.992, 17.852], [-7.131, 6.99, 17.742], [-10.179, 6.991, 17.717], [-13.282, 6.993, 17.865], [-4.826, 6.992, 20.779], [-7.95, 6.992, 20.779], [-11.074, 6.992, 20.779], [-14.198, 6.992, 20.779], [-5.607, 4.046, 20.779], [-8.731, 4.046, 20.779], [-11.855, 4.046, 20.779], [-14.979, 4.046, 20.779], [-3.264, 4.046, 23.712], [-6.388, 4.046, 23.712], [-9.512, 4.046, 23.712], [-12.636, 4.046, 23.712], [-4.045, 6.992, 23.712], [-7.169, 6.992, 23.712], [-10.293, 6.992, 23.712], [-13.417, 6.992, 23.712]]}, "structure_relaxed_by_DFT": {"cell_angstrom": [[0.0, 5.891, 0.0], [-12.496, 0.0, 0.0], [0.0, 0.0, 29.213]], "elements": ["F", "F", "F", "Pb", "Pb", "Pb", "F", "F", "F", "F", "F", "F", "Pb", "Pb", "Pb", "F", "F", "F", "F", "F", "F", "Pb", "Pb", "Pb", "F", "F", "F", "F", "F", "F", "Pb", "Pb", "Pb", "F", "F", "F", "Sn", "Sn", "Sn", "Sn", "Sn", "Sn", "Sn", "Sn", "Sn", "Sn", "Sn", "Sn", "Sn", "Sn", "Sn", "Sn", "Sn", "Sn", "Sn", "Sn", "Sn", "Sn", "Sn", "Sn", "Sn", "Sn", "Sn", "Sn", "Sn", "Sn", "Sn", "Sn"], "positions_angstrom": [[-6.249, 1.367, 5.55], [-2.083, 1.367, 5.55], [-10.414, 1.367, 5.55], [-8.324, 5.89, 5.5], [-4.159, 5.89, 5.5], [-12.49, 5.89, 5.5], [-6.249, 4.522, 5.549], [-2.083, 4.522, 5.549], [-10.414, 4.522, 5.549], [-8.331, 4.418, 7.384], [-4.165, 4.418, 7.384], [0.0, 4.418, 7.384], [-6.248, 2.945, 7.384], [-2.083, 2.945, 7.384], [-10.413, 2.945, 7.384], [-8.331, 1.473, 7.384], [-4.165, 1.473, 7.384], [0.0, 1.473, 7.384], [-6.315, 1.502, 9.712], [-2.108, 1.516, 9.653], [-10.354, 1.521, 9.738], [-8.337, -0.051, 9.708], [-4.178, 0.02, 9.682], [-0.013, 0.02, 9.679], [-6.255, 4.404, 9.661], [-2.086, 4.429, 9.673], [-10.44, 4.419, 9.653], [-8.338, 4.227, 11.444], [-4.202, 4.354, 11.481], [0.007, 4.394, 11.517], [-6.181, 2.965, 11.585], [-2.106, 2.961, 11.558], [-10.517, 2.994, 11.584], [-8.324, 1.26, 11.911], [-4.165, 1.551, 11.514], [-0.038, 1.59, 11.468], [-5.46, 6.976, 14.945], [-8.505, 6.926, 14.158], [-11.52, 6.943, 14.583], [-14.675, 6.975, 14.945], [-5.327, 4.05, 14.84], [-8.436, 3.999, 14.77], [-11.589, 4.02, 14.963], [-14.736, 4.047, 14.933], [-3.454, 4.029, 17.658], [-6.554, 4.027, 17.581], [-9.695, 4.02, 17.58], [-12.859, 4.024, 17.683], [-3.83, 6.977, 17.648], [-7.052, 6.974, 17.529], [-10.14, 6.967, 17.283], [-13.22, 6.972, 17.631], [-4.808, 6.976, 20.553], [-7.932, 6.976, 20.553], [-11.056, 6.976, 20.553], [-14.18, 6.976, 20.553], [-5.59, 4.031, 20.553], [-8.714, 4.031, 20.553], [-11.838, 4.031, 20.553], [-14.962, 4.031, 20.553], [-3.246, 4.031, 23.486], [-6.37, 4.031, 23.486], [-9.494, 4.031, 23.486], [-12.618, 4.031, 23.486], [-4.028, 6.976, 23.486], [-7.152, 6.976, 23.486], [-10.276, 6.976, 23.486], [-13.4, 6.976, 23.486]]}, "notes_on_the_results": {"warnings": ["The ceramic's top, from which the height is taken, is at its highest F, and 0.35 Å above the bare face's. Of the atoms in its outer 1 Å, 1 of 6 F has risen by 0.41 Å. The rest have kept their heights within 0.1 Å."]}, "run_times": ["search of a film's placings with PET-MAD (68 atoms): 54 s on 16 vCPUs (AMD EPYC).", "r²SCAN+rVV10 relaxation of a slab, 5 runs (32 to 68 atoms): 34 to 123 s each on 16 vCPUs (AMD EPYC, Intel Xeon).", "r²SCAN+rVV10 levels of a slab (68 atoms): 28 s on 16 vCPUs (AMD EPYC)."]}